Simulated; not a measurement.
{"formula": "CaIrF6", "space_group": "R-3", "property": "magnetic ordering temperature, exchange couplings and magnons", "method": {"name": "r²SCAN fit to collinear orders' energies, with a classical Monte Carlo", "program": "The DFT code and UppASD 6.0.2", "known_error": "On insulators in our tests, it came within a quarter of the measured ordering temperature for 8 of 17, and was mostly too high."}, "notes": ["These values belong to the calculated collinear order, which may well not be the real one, and another order would have others.", "The couplings are from the energies of collinear orders, with the relaxed crystal held. 14 runs were made, in cells of up to 32 atoms. The k-meshes have 40 to 98 points.", "The Curie–Weiss temperature is much rougher than an ordering temperature, and can have the wrong sign where couplings compete.", "A coupling's neighbours are the number of such pairs that an atom of its first site has, on average.", "With the same couplings, quantum spins S would have mean-field and Curie–Weiss temperatures (S + 1)/S times as large as these classical ones.", "The values leave out spin–orbit coupling.", "The remaining notes are on the crystal's structure and ground state.", "With spin–orbit coupling a gap in r²SCAN is usually too narrow, so it needn't be nearer the real one than the gap without.", "The magnetic orders were compared without spin–orbit coupling, which is strong on Ir, and can change which is lowest.", "r²SCAN can choose the wrong magnetic order, or give one to a crystal that really has none."], "caution": "The crystal's structure or ground state is in some doubt; see the notes after the results.", "structure": {"cell": {"a": 5.291, "c": 14.807}, "sites": [["Ca", "3a", 0, 0, 0], ["Ir", "3b", 0, 0, 0.5], ["F", "18f", -0.042, 0.3238, 0.9107]], "relaxed_in": "r²SCAN", "starting_structure": "a calculated one from the Open Quantum Materials Database"}, "values": {"curie_temperature_K": 0.92, "mean_field_temperature_K": 1.2, "curie_weiss_temperature_K": 1.2, "model_keeps_the_order": true, "magnon_bandwidth_meV": 1.3, "spin_wave_stiffness_meV_Å2": 2.8, "exchange_stiffness_pJ_per_m": 0.01, "mean_spins_with_what_they_induce_μB": {"Ir": 1.0}, "chief_couplings": [{"pair": "Ir–Ir", "distance_Å": 5.8, "neighbours": 6, "J_meV": 0.05}, {"pair": "Ir–Ir", "distance_Å": 7.85, "neighbours": 6, "J_meV": 0.0}, {"pair": "Ir–Ir", "distance_Å": 9.16, "neighbours": 6, "J_meV": 0.0}]}, "ground_state": {"method": "r²SCAN", "program": "dft", "energy_above_hull_meV_per_atom": 0, "magnetic_order": "ferromagnetic", "kind_of_order_is_decided_in_this_method": false}, "notes_on_the_results": {"notes": ["They are fitted to E = −Σ J e·e over pairs of unit vectors, so a positive J favours parallel spins. There are 4 couplings, out to 9.2 Å, which take in those of longer bonds. Of the couplings, 1 is too small to tell from none, and taken as none. The fit misses the energies by 0.00 meV per spin, where those energies span 0.32 meV per spin.", "All of one atom's couplings add up to: Ir +0.32 meV.", "In the model this order is stable against every small turn, so no spiral, canting or other order lies lower.", "The magnons are from linear spin-wave theory without anisotropy. Their stiffness is the geometric mean of three principal values that run from 1.7 to 7.9 meV Å².", "The remaining notes are on the crystal's structure and ground state.", "The magnetic order is undecided, since the lowest states are too close to rank with confidence.", "The gap depends on the order: in r²SCAN and on the same k-points, another state, with opposed spins and no net moment, has a gap that is 0.09 eV wider.", "Without a U, the gap in r²SCAN of a compound with moments on an open d shell can be several times too narrow.", "Spin–orbit coupling takes the ground state's largest spin moment from 0.52 to 0.33 μB."]}, "run_times": {"this_property": ["r²SCAN single point, 12 runs (spin-polarised): from 5 s (16 atoms, 72 k-points) to 50 s (32 atoms, 48 k-points) on 16 vCPUs, summing to 3.6 min.", "r²SCAN single point, 2 runs (16 atoms, 98 k-points, spin-polarised): 21 to 22 s each on 4 vCPUs (Intel Xeon).", "UppASD, classical Heisenberg Monte Carlo temperature scan with the model's ground state and spin waves (1 spin and 9 couplings per cell, supercells of some thousands of spins): 25 s on 16 vCPUs (AMD EPYC).", "Together these used 67 vCPU-minutes."]}}